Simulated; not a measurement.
{"material": "amorphous Nb₆₄Ti₃₆ oxide", "family": "optical oxide films and glasses", "design": {"base": "Ti", "second": "Nb", "second_percent": 64, "third": null, "third_percent": 0, "fourth": null, "fourth_percent": 0}, "nominal_atomic_percent": {"Nb": 19.28, "O": 69.88, "Ti": 10.84}, "method": "One cell of this glass, which learned potentials quenched from the melt and DFT then relaxed. One cell's values scatter about the glass's. Springs kept the hot anions from pairing. So fast a quench leaves more disorder than a real glass has, and the composition may really crystallise or unmix. VASP then calculated the cells in r²SCAN+rVV10 at one k-point, without spin. A cell counts as relaxed if no force is over 0.15 eV/Å. A learned potential proposes how the ions follow a strain or a field, and directions in which it slides are pinned. That can leave one cell's modulus a fifth too high. The moduli are Voigt's averages, an upper bound. Neighbours are counted within 1.32 times the cation's usual distance to its three nearest anions, and their means are over the cations. The mean bond length averages each kind of bond's median. The formation energy is from the elements' crystals and molecules, whose runs had their own cutoff and k-meshes, with no correction. The electrons' responses are plain r²SCAN's. The spectrum is of independent electrons on a finer mesh, with the empty bands raised by HSE06's shift. Tauc's line is fitted where α is 30,000 to 200,000 per cm, and no gap is given where it ends well below the cells' lowest transitions. The index is at 633 nm, from ε∞ in a finite field, with that spectrum's dispersion.", "check_against_measurements": {"summary": "Against measurements on dense films and bulk glasses of oxides and oxynitrides, this method's mean error, and its root-mean-square error in a change, were: density 1% low and 5% (45 cases); Young's modulus 18% low and 21% (29 cases); index 1% high and 3% (34 cases); dielectric constant κ 3% low and 37% (76 cases); Tauc gap 13% low and 23% (31 cases, and 1 with no value). Over amorphous materials of all sorts, they were 1% high and 2% for 50 bond lengths, and 1% high and 13% for 53 coordination numbers. No formation energy or thermal conductivity was compared.", "properties": {"density": {"bar": "met", "least_change_taken_as_resolved": "12%"}, "Young's modulus": {"bar": "missed, with an error in a change of 21% (23% among films), against a bar of 11% and 64% for predicting no change", "least_change_taken_as_resolved": "26%"}, "refractive index": {"bar": "missed, with an error in a change of 4.1% among films, against a bar of 3.5% and 19% for predicting no change", "least_change_taken_as_resolved": "7%"}, "dielectric constant κ": {"bar": "missed, with an error in a change of 37% (45% among films), against a bar of 15% and 90% for predicting no change", "least_change_taken_as_resolved": "57%"}, "Tauc gap": {"bar": "missed, with an error in a change of 23%, against a bar of 9% and 39% for predicting no change", "least_change_taken_as_resolved": "26%"}, "mean bond length": {"bar": "missed, with an error in a change of 2.7% among films, against a bar of 2% and 22% for predicting no change", "least_change_taken_as_resolved": "4%"}, "mean coordination number": {"bar": "missed, with an error in a change of 13% (15% among films), against a bar of 10% and 69% for predicting no change", "least_change_taken_as_resolved": "17%"}}}, "atoms_in_the_cell": {"Nb": 20, "O": 72, "Ti": 11}, "density_g_per_cm3": 4.388, "youngs_modulus_gpa": 98.631, "mean_coordination": 5.71, "mean_bond_length_angstrom": 1.963, "formation_energy_ev_per_atom": -2.991, "bulk_modulus_gpa": 74.706, "shear_modulus_gpa": 38.529, "failures": [], "structure_from_the_learned_potential": {"cubic_cell_side_angstrom": 11.034, "positions_angstrom": {"Nb": [[4.395, 3.927, 4.234], [1.248, 9.348, 0.237], [5.446, 7.347, 5.269], [2.255, 4.932, 8.685], [10.897, 1.142, 1.614], [1.046, 10.315, 3.821], [4.687, 10.203, 4.298], [4.444, 2.251, 7.52], [7.006, 2.059, 4.905], [4.002, 4.861, 0.784], [3.238, 8.215, 7.412], [10.448, 4.036, 10.3], [7.097, 5.849, 0.401], [1.55, 0.437, 6.538], [10.832, 7.09, 3.064], [1.525, 6.207, 5.509], [8.358, 9.901, 8.869], [10.368, 7.079, 9.529], [8.96, 8.981, 1.171], [9.248, 3.946, 2.697]], "O": [[9.392, 2.063, 1.992], [0.918, 1.409, 4.934], [0.463, 10.02, 5.679], [5.248, 5.576, 4.532], [9.373, 8.62, 3.114], [4.439, 9.001, 5.985], [4.881, 0.417, 7.852], [10.475, 0.022, 3.197], [4.445, 8.174, 3.437], [10.84, 7.824, 1.233], [7.106, 6.946, 5.906], [9.301, 8.462, 10.256], [7.339, 4.894, 7.808], [1.928, 10.795, 10.211], [5.578, 6.273, 1.465], [4.035, 8.954, 9.001], [7.292, 8.558, 8.131], [1.761, 11.008, 2.03], [5.665, 4.167, 0.041], [0.503, 1.006, 7.947], [8.01, 0.558, 4.446], [9.471, 5.838, 3.001], [7.781, 2.423, 6.56], [2.863, 4.314, 10.456], [8.975, 3.211, 9.427], [3.261, 6.837, 5.666], [2.786, 8.875, 1.046], [9.904, 7.075, 7.77], [0.588, 5.604, 9.803], [5.091, 6.984, 7.265], [7.953, 4.433, 1.33], [0.88, 3.346, 9.071], [2.923, 1.71, 6.521], [7.679, 10.106, 2.199], [6.475, 9.076, 4.47], [3.287, 2.17, 3.745], [2.501, 4.224, 4.976], [10.069, 9.674, 8.028], [10.607, 4.16, 1.051], [6.637, 6.46, 9.744], [3.926, 2.325, 0.925], [1.193, 8.619, 3.333], [10.832, 7.202, 5.115], [2.843, 10.637, 4.618], [3.143, 1.677, 9.167], [5.767, 2.88, 3.547], [5.288, 2.999, 5.986], [2.542, 10.154, 7.49], [5.929, 2.608, 8.948], [10.831, 3.714, 3.867], [3.645, 3.984, 7.901], [7.765, 10.14, 10.824], [5.026, 0.246, 10.548], [1.258, 6.012, 3.522], [9.222, 5.707, 10.29], [5.539, 0.566, 5.043], [8.999, 9.13, 5.642], [6.655, 1.513, 0.858], [0.938, 8.226, 9.845], [7.96, 7.402, 1.131], [4.635, 11.0, 2.506], [0.035, 1.814, 10.819], [8.141, 3.378, 4.061], [5.489, 8.981, 0.845], [1.312, 2.312, 2.234], [10.555, 10.351, 0.706], [7.866, 0.487, 8.45], [3.639, 4.501, 2.576], [1.4, 7.893, 6.853], [2.905, 6.627, 8.577], [1.162, 5.161, 7.004], [3.298, 6.547, 0.706]], "Ti": [[8.164, 9.76, 4.162], [3.215, 1.271, 2.213], [4.331, 7.877, 1.616], [1.392, 2.951, 4.06], [6.331, 10.619, 0.861], [1.319, 1.568, 9.467], [5.461, 2.193, 10.85], [7.592, 3.188, 8.216], [6.798, 6.74, 7.849], [10.433, 8.572, 6.579], [3.86, 10.758, 9.186]]}}, "structure_relaxed_by_dft": {"cubic_cell_side_angstrom": 11.02, "positions_angstrom": {"Nb": [[4.394, 3.901, 4.259], [1.238, 9.328, 0.265], [5.448, 7.322, 5.247], [2.253, 4.912, 8.678], [10.864, 1.156, 1.627], [1.044, 10.317, 3.809], [4.695, 10.185, 4.309], [4.444, 2.227, 7.504], [6.997, 2.058, 4.901], [3.998, 4.866, 0.811], [3.244, 8.198, 7.408], [10.432, 4.032, 10.309], [7.093, 5.84, 0.374], [1.561, 0.434, 6.533], [10.831, 7.079, 3.054], [1.534, 6.181, 5.502], [8.349, 9.888, 8.862], [10.367, 7.079, 9.495], [8.942, 8.979, 1.154], [9.215, 3.966, 2.705]], "O": [[9.354, 2.076, 1.994], [0.901, 1.392, 4.918], [0.484, 10.003, 5.675], [5.252, 5.573, 4.497], [9.367, 8.614, 3.086], [4.427, 8.996, 5.965], [4.858, 0.397, 7.853], [10.437, 0.02, 3.209], [4.464, 8.169, 3.437], [10.843, 7.824, 1.213], [7.122, 6.922, 5.893], [9.321, 8.474, 10.239], [7.339, 4.863, 7.792], [1.92, 10.786, 10.204], [5.551, 6.265, 1.429], [4.024, 8.934, 9.014], [7.29, 8.546, 8.112], [1.74, 10.991, 2.009], [5.66, 4.159, 0.044], [0.511, 1.0, 7.942], [8.008, 0.576, 4.415], [9.436, 5.853, 3.004], [7.771, 2.386, 6.564], [2.869, 4.329, 10.446], [8.952, 3.196, 9.455], [3.269, 6.822, 5.641], [2.796, 8.885, 1.061], [9.904, 7.044, 7.731], [0.582, 5.6, 9.782], [5.101, 6.992, 7.248], [7.957, 4.419, 1.3], [0.879, 3.341, 9.072], [2.946, 1.697, 6.465], [7.652, 10.097, 2.191], [6.485, 9.073, 4.475], [3.276, 2.169, 3.75], [2.49, 4.224, 4.984], [10.074, 9.65, 8.02], [10.621, 4.179, 1.071], [6.623, 6.438, 9.713], [3.91, 2.334, 0.93], [1.181, 8.618, 3.312], [10.842, 7.2, 5.092], [2.839, 10.632, 4.6], [3.134, 1.676, 9.141], [5.75, 2.852, 3.527], [5.292, 3.022, 5.974], [2.543, 10.127, 7.478], [5.922, 2.586, 8.936], [10.803, 3.717, 3.874], [3.626, 3.957, 7.87], [7.738, 10.12, 10.808], [4.993, 0.253, 10.555], [1.263, 5.987, 3.501], [9.212, 5.72, 10.27], [5.538, 0.564, 5.073], [9.007, 9.138, 5.625], [6.654, 1.515, 0.865], [0.964, 8.22, 9.841], [7.939, 7.404, 1.109], [4.632, 10.987, 2.503], [0.034, 1.833, 10.818], [8.106, 3.422, 4.076], [5.479, 8.961, 0.824], [1.299, 2.307, 2.245], [10.528, 10.359, 0.706], [7.881, 0.498, 8.451], [3.641, 4.473, 2.591], [1.411, 7.876, 6.852], [2.918, 6.608, 8.561], [1.142, 5.157, 7.004], [3.238, 6.539, 0.765]], "Ti": [[8.177, 9.76, 4.145], [3.22, 1.266, 2.216], [4.319, 7.864, 1.616], [1.373, 2.953, 4.074], [6.301, 10.601, 0.873], [1.314, 1.558, 9.474], [5.463, 2.209, 10.85], [7.588, 3.171, 8.217], [6.818, 6.732, 7.811], [10.44, 8.566, 6.57], [3.827, 10.733, 9.204]]}}, "run_times": ["melt and quench on the learned potential PET-MAD-S 1.6 (with VASP's single points, to correct its pressure), 5 runs (96 to 103 atoms): 5,412 to 9,290 s each on 4 vCPUs (AMD EPYC, Intel Xeon).", "r²SCAN+rVV10 relaxation in VASP, 6 runs (96 to 103 atoms): 617 to 2,819 s each on 16 vCPUs (AMD EPYC, Intel Xeon).", "r²SCAN response to a field in VASP, 4 runs (96 to 103 atoms): 2,009 to 3,780 s each on 16 vCPUs (AMD EPYC, Intel Xeon).", "r²SCAN response to a field in VASP (again, by damped steps, as the Born charges had missed their sum rule), 3 runs (103 atoms): 5,253 to 7,002 s each on 16 vCPUs (AMD EPYC).", "r²SCAN+rVV10 force constants in VASP, 4 runs (96 to 103 atoms): 694 to 1,014 s each on 16 vCPUs (AMD EPYC, Intel Xeon).", "r²SCAN+rVV10 elastic constants in VASP, 6 runs (96 to 103 atoms): 1,291 to 3,212 s each on 16 vCPUs (AMD EPYC, Intel Xeon).", "HSE06 levels in VASP, 4 runs (96 to 103 atoms): 288 to 528 s each on 16 vCPUs (AMD EPYC, Intel Xeon).", "r²SCAN optical spectrum in VASP, 4 runs (96 to 103 atoms): 899 to 1,816 s each on 16 vCPUs (AMD EPYC, Intel Xeon).", "melt and quench on the learned potential PET-MAD-S 1.6 (103 atoms): 5,103 s on 4 vCPUs (Intel Xeon)."]}